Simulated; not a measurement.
{"formula": "CrRh2Zn", "space_group": "P4/mmm", "property": "plasma frequency and Fermi velocity", "method": {"name": "r²SCAN", "program": "The DFT code and BoltzTraP2 26.3.1", "known_error": "In our tests on 28 metals, its plasma frequencies missed the measured ones by 13% in the median and were mostly too high, most of all in the magnets Fe and FeSn, at 1.7 and 2.6 times the measured."}, "notes": ["BoltzTraP2 interpolated the bands from 808 irreducible k-points. The sums over the Fermi surface are at 300 K, without spin–orbit coupling, averaged over magnetic domains. The plasma frequency is Drude's, unscreened. All electrons are taken to have one mean free path λ, which isn't calculated. Correlations that make electrons heavier are left out.", "These are the figures of the magnetic order that is given, and can change much with that order.", "The remaining notes are on the crystal's structure and ground state.", "r²SCAN puts the magnetic metals Cr, Fe and Co too low in energy beside many of their compounds, so one that has been made can seem unstable, most of all where that element is among its competing phases.", "r²SCAN can give a metal moments that are too large, or that the real one lacks, and can choose the wrong order."], "caution": "The crystal's structure or ground state is in some doubt; see the notes after the results.", "values": {"plasma_frequency_eV": 3.14, "rms_fermi_velocity_1e5_m_per_s": 3.02, "resistivity_times_mean_free_path_1e-16_ohm_m2": 17.7, "lowest_plasma_frequency_eV": 1.96, "highest_plasma_frequency_eV": 3.59, "resistivity_times_mean_free_path_along_best_axis_1e-16_ohm_m2": 13.6, "resistivity_times_mean_free_path_along_worst_axis_1e-16_ohm_m2": 46.0}, "structure": {"cell": {"a": 3.003, "c": 5.965}, "sites": [["Cr", "1a", 0, 0, 0], ["Rh", "2h", 0.5, 0.5, 0.2475], ["Zn", "1b", 0, 0, 0.5]], "relaxed_in": "r²SCAN", "starting_structure": "a calculated one from the Alexandria database"}, "ground_state": {"method": "r²SCAN", "program": "dft", "energy_above_hull_meV_per_atom": 12, "magnetic_order": "antiferromagnetic"}, "notes_on_the_results": {"notes": ["The plasma frequency is 3.59 eV in the ab plane and 1.96 along c, with a root mean square of 3.14. On their own k-mesh, these sums have 0.56 states per eV and atom at the Fermi level.", "The resistivity times λ is 13.6 × 10⁻¹⁶ Ω m² in the ab plane and 46.0 along c, with a harmonic mean of 17.7.", "The remaining notes are on the crystal's structure and ground state.", "The crystal lies 12 meV per atom above another structure of this formula, one built by analogy in space group Fm-3m.", "In its magnetic order, a distortion strains the crystal by up to 1.7%, which is averaged out in the structure that is given."]}, "run_times": {"this_property": ["r²SCAN single point with band energies, 6 runs (8 atoms, 792 k-points, spin-polarised): from 16 s (bands at 126 k-points) to 42 s (bands at 404 k-points) on 16 vCPUs, summing to 2.6 min.", "BoltzTraP2, band interpolation and Boltzmann transport, 3 runs (8 atoms, 16 bands): from 5 s (126 irreducible k-points) to 11 s (808 irreducible k-points) on 4 vCPUs (AMD EPYC), summing to 21 s.", "Together these used 43 vCPU-minutes."]}}